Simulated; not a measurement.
{"material": "amorphous B₅₆H₄₄ at 1.771 g/cm³", "family": "covalent amorphous films", "design": {"base": "B", "second": "H", "second_percent": 44, "third": null, "third_percent": 0, "fourth": null, "fourth_percent": 0, "packing": 96}, "nominal_atomic_percent": {"B": 56.0, "H": 44.0}, "method": "Learned potentials (NEPs) cooled 6 melts of about 145 atoms (starting temperature 2000 to 2200 K) at 4.5 to 4.8 K/ps, at the design's density. Of several coolings of each, the amorphous one of lowest energy was annealed by the learned potential PET-MAD. The amorphous ones were 6 from NEP89. r²SCAN+rVV10 then relaxed each glass's atoms at 0 K. Springs hindered gas molecules from forming while it was hot, and where there is Si they also hinder any O from bonding to C or H. The density is an input. So fast a quench leaves far more dangling bonds than a real film has, and the composition may really crystallise or unmix. VASP then calculated the cells in r²SCAN+rVV10 at one k-point, without spin. A learned potential proposes how the ions follow a strain or a field, and directions in which it slides are pinned. That can leave one cell's modulus a fifth too high. The moduli are Voigt's averages, an upper bound. Neighbours are counted within 0.4 Å of the sum of their covalent radii but not across four-membered rings, and their means are over the atoms other than hydrogen. The mean bond length averages each kind of bond's median, and leaves out bonds to hydrogen. The formation energy is from the elements' crystals and molecules, with no correction. The electrons' responses are plain r²SCAN's. The spectrum is of independent electrons on a finer mesh, with the empty bands raised by HSE06's shift. The index is at 633 nm, from ε∞ in a finite field, with that spectrum's dispersion.", "check_against_measurements": {"summary": "Against measurements on deposited films, at their measured densities, this method's mean error, and its root-mean-square error in a change, were: Young's modulus 15% high and 31% (9 cases, and 4 with no value); index 31% high and 76% (10 cases, and 7 with no value); dielectric constant κ 4% low and 23% (13 cases, and 1 with no value). Over amorphous materials of all sorts, they were 1% high and 2% for 50 bond lengths, and 1% high and 13% for 53 coordination numbers. The index did no better than predicting no change. No formation energy or thermal conductivity was compared.", "properties": {"Young's modulus": {"bar": "missed, with an error in a change of 31%, against a bar of 22% and 143% for predicting no change", "least_change_taken_as_resolved": "37%"}, "dielectric constant κ": {"bar": "missed, with an error in a change of 23%, against a bar of 15% and 40% for predicting no change", "least_change_taken_as_resolved": "27%"}, "mean bond length": {"bar": "missed, with an error in a change of 2.7% among films, against a bar of 2% and 22% for predicting no change", "least_change_taken_as_resolved": "4%"}, "mean coordination number": {"bar": "missed, with an error in a change of 13% (15% among films), against a bar of 10% and 69% for predicting no change", "least_change_taken_as_resolved": "17%"}}, "failed": {"refractive index": "an error in a change of 76%, against a bar of 3.5% and 18% for predicting no change"}}, "caution": "Some of these results are doubtful; see the notes after them.", "density_g_per_cm3": {"mean": 1.771, "standard_error": 0.0, "cells": 3}, "youngs_modulus_gpa": {"mean": 143.294, "standard_error": 4.21, "cells": 3}, "mean_coordination": {"mean": 6.262, "standard_error": 0.004, "cells": 3}, "mean_bond_length_angstrom": {"mean": 1.763, "standard_error": 0.001, "cells": 3}, "formation_energy_ev_per_atom": {"mean": 0.06, "standard_error": 0.002, "cells": 3}, "pressure_gpa": {"mean": 14.094, "standard_error": 0.318, "cells": 3}, "neighbours": {"B": {"B": {"number": 5.41, "median_distance_angstrom": 1.763}, "H": {"number": 0.852, "median_distance_angstrom": 1.175}}, "H": {"B": {"number": 1.083, "median_distance_angstrom": 1.175}}}, "notes_on_the_results": {"remarks": ["At this density 3 of the 6 melts ended with a large hole, or with no network that runs through the cell in all three directions, and are left out.", "Cell 1 gave no response to a field. Its gap in r²SCAN is under 0.25 eV, which is too narrow for a finite field.", "Cell 3 gave no response to a field. Its ε∞ was very uneven or far too large, as a level in the gap can make it, and is left out.", "HSE06's highest filled and lowest empty levels at Γ, which may be a defect's, lie 0.35, 0.60 eV apart in the cells. It puts the six levels on each side of the gap 0.60 eV further apart, on average, than r²SCAN does."]}, "run_times": ["melt and quenches on learned NEPs in LAMMPS, and an anneal on PET-MAD-S 1.6, 6 runs (144 to 146 atoms): 5,382 to 9,345 s each on 4 vCPUs (AMD EPYC, Intel Xeon).", "r²SCAN+rVV10 relaxation in VASP, 3 runs (144 to 146 atoms): 457 to 655 s each on 16 vCPUs (AMD EPYC, Intel Xeon).", "r²SCAN response to a field in VASP, with no result: 32 s on 16 vCPUs (Intel Xeon).", "r²SCAN+rVV10 elastic constants in VASP, 3 runs (144 to 146 atoms): 489 to 1,118 s each on 16 vCPUs (AMD EPYC).", "HSE06 levels in VASP, 2 runs (144 to 146 atoms): 32 to 58 s each on 16 vCPUs (AMD EPYC).", "r²SCAN optical spectrum in VASP, 2 runs (144 to 146 atoms): 157 to 251 s each on 16 vCPUs (AMD EPYC, Intel Xeon).", "r²SCAN response to a field in VASP (144 atoms): 968 s on 16 vCPUs (AMD EPYC).", "r²SCAN+rVV10 force constants in VASP (144 atoms): 712 s on 16 vCPUs (AMD EPYC)."]}